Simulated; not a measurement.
{"formula": "YScMg14", "space_group": "P4/mmm", "property": "plasma frequency and Fermi velocity", "method": {"name": "r²SCAN", "program": "The DFT code and BoltzTraP2 26.3.1", "known_error": "In our tests on 28 metals, its plasma frequencies missed the measured ones by 13% in the median and were mostly too high, most of all in the magnets Fe and FeSn, at 1.7 and 2.6 times the measured."}, "notes": ["BoltzTraP2 interpolated the bands from 935 irreducible k-points. The sums over the Fermi surface are at 300 K, without spin–orbit coupling. The plasma frequency is Drude's, unscreened. All electrons are taken to have one mean free path λ, which isn't calculated. Correlations that make electrons heavier are left out."], "values": {"plasma_frequency_eV": 4.49, "rms_fermi_velocity_1e5_m_per_s": 5.89, "resistivity_times_mean_free_path_1e-16_ohm_m2": 16.1, "lowest_plasma_frequency_eV": 3.93, "highest_plasma_frequency_eV": 4.75, "resistivity_times_mean_free_path_along_best_axis_1e-16_ohm_m2": 15.0, "resistivity_times_mean_free_path_along_worst_axis_1e-16_ohm_m2": 18.9}, "structure": {"cell": {"a": 6.895, "c": 7.803}, "sites": [["Y", "1a", 0, 0, 0], ["Sc", "1c", 0.5, 0.5, 0], ["Mg", "1b", 0, 0, 0.5], ["Mg", "1d", 0.5, 0.5, 0.5], ["Mg", "2e", 0, 0.5, 0.5], ["Mg", "2f", 0, 0.5, 0], ["Mg", "8r", 0.2544, 0.2544, 0.2592]], "relaxed_in": "r²SCAN", "starting_structure": "a calculated one from the Alexandria database"}, "ground_state": {"method": "r²SCAN", "program": "dft", "energy_above_hull_meV_per_atom": 16, "magnetic_order": "none"}, "notes_on_the_results": {"notes": ["The plasma frequency is 4.75 eV in the ab plane and 3.93 along c, with a root mean square of 4.49. On their own k-mesh, these sums have 0.52 states per eV and atom at the Fermi level.", "The resistivity times λ is 15.0 × 10⁻¹⁶ Ω m² in the ab plane and 18.9 along c, with a harmonic mean of 16.1."]}, "run_times": {"this_property": ["r²SCAN single point with band energies, 9 runs (16 atoms, 128 k-points): from 11 s (bands at 70 k-points) to 29 s (bands at 320 k-points) on 16 vCPUs (AMD EPYC), summing to 3.0 min.", "BoltzTraP2, band interpolation and Boltzmann transport, 5 runs (16 atoms, 10 bands): from 3 s (30 irreducible k-points) to 10 s (935 irreducible k-points) on 4 vCPUs (Intel Xeon), summing to 30 s.", "Together these used 49 vCPU-minutes."]}}